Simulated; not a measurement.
{"formula": "LiMgAsO4", "space_group": "Pnma", "property": "effective masses", "method": {"name": "r²SCAN without spin–orbit coupling or phonons, as the bare bands' conductivity masses, averaged over each edge's carriers at 300 K", "program": "The DFT code and BoltzTraP2 26.3.1", "known_error": "We have no test on bands as narrow as its holes', whose masses depend strongly on the functional, and whose real carriers often hop as small polarons, while in our tests the electrons' masses of 12 semiconductors were 8% off HSE06's."}, "notes": ["A carrier's mass is the harmonic mean over directions.", "The distance to the next band is the least at one k-point, among the states within 0.1 eV of the edge.", "The remaining notes are on the crystal's structure and ground state.", "The gap in r²SCAN is typically 20 to 30% too narrow, by our tests."], "structure": {"cell": {"a": 10.404, "b": 5.958, "c": 4.866}, "sites": [["Li", "4a", 0, 0, 0], ["Mg", "4c", 0.2257, 0.25, 0.4921], ["As", "4c", 0.4063, 0.25, 0.9325], ["O", "4c", 0.0555, 0.25, 0.7046], ["O", "4c", 0.4026, 0.25, 0.2766], ["O", "8d", 0.1701, 0.531, 0.2773]], "relaxed_in": "r²SCAN", "starting_structure": "a calculated one from the Materials Project"}, "values": {"electron_mass_mₑ": 0.52, "electron_masses_by_direction_mₑ": {"along c": 0.49, "along a": 0.53, "along b": 0.54}, "electron_density_of_states_mass_mₑ": 0.51, "effective_density_of_conduction_states_at_300_K_per_cm3": 9.1e+18, "conduction_bottom_at": "Γ", "distance_to_the_next_conduction_band_eV": 1.08, "hole_mass_mₑ": 3.2, "hole_masses_by_direction_mₑ": {"along b": 1.8, "along a": 3.7, "along c": 7.6}, "hole_density_of_states_mass_mₑ": 3.3, "effective_density_of_valence_states_at_300_K_per_cm3": 1.5e+20, "valence_top_at": "Γ", "distance_to_the_next_valence_band_eV": 0.0}, "ground_state": {"method": "r²SCAN", "program": "dft", "energy_above_hull_meV_per_atom": 3, "magnetic_order": "none"}, "run_times": {"this_property": ["r²SCAN single point with band energies, 5 runs (28 atoms, 36 k-points): from 9 s (bands at 42 k-points) to 28 s (bands at 320 k-points) on 16 vCPUs (AMD EPYC), summing to 93 s.", "BoltzTraP2, band interpolation and Boltzmann transport (28 atoms, 7 bands, 317 irreducible k-points): 6 s on 4 vCPUs (Intel Xeon).", "Together these used 25 vCPU-minutes."]}}